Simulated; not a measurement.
{"formula": "KGdPdO3", "space_group": "C2/m", "property": "surface energy and band edges", "of": {"face": "(1 0 0)", "termination": "O, with GdO at 0.24 Å beneath it as cut"}, "method": {"name": "r²SCAN on a slab, with HSE06 for the band edges that are marked so", "program": "dft", "known_error": "Magnets with a gap are untested, and on ten faces of other crystals ionisation energies were on average 0.8 eV too low in r²SCAN and 0.4 eV off in HSE06, and up to 1.7 and 1.1 too low."}, "notes": ["The slab was started in the crystal's magnetic order, and no other was tried at the face.", "The moments are sizes, for each element's outermost atoms, however deep those lie. Each is within a sphere whose radius is about 0.4 of its atom's shortest bond, so a change in that bond at the face changes the value by that alone.", "The cut breaks 7.0 Gd–O (2.27 Å) and 7.0 K–O (2.62 Å) bonds per nm², for the two new faces together.", "The slab's atoms weren't shaken in DFT, so any distortion that orders the orbitals at the face may have been missed. In our tests with a U on six faces whose ions have a choice of orbitals, shaking lowered two surface energies, by 12 and 23%.", "The slab is bare and stoichiometric. A learned potential (PET-OMat, with Tb for Gd) chose its cut and starting positions, from which r²SCAN relaxed it, with its middle held. A reconstruction may have been missed.", "The remaining notes are on the crystal's structure and ground state.", "r²SCAN can choose the wrong magnetic order, or give one to a crystal that really has none."], "values": {"surface_energy_J_per_m2": 0.75, "ionisation_energy_eV": 3.48, "electron_affinity_eV": 2.49, "ionisation_energy_hse06_eV": 4.33, "electron_affinity_hse06_eV": 1.9, "gap_at_face_eV": 0.99, "tensile_surface_stress_averaged_over_directions_N_per_m": 1.6, "outer_atoms_move_out_from_slab_middle_A": {"O": -0.04}, "moment_within_spheres_of_topmost_atoms_μB": {"Gd": 6.84}, "their_moment_within_spheres_in_the_crystal_μB": {"Gd": 6.85}}, "structure": {"cell": {"a": 13.033, "b": 3.908, "c": 7.337, "beta": 104.48}, "sites": [["K", "4i", 0.1436, 0, 0.0635], ["Gd", "4i", 0.15, 0, 0.5768], ["Pd", "4i", 0.4929, 0, 0.7245], ["O", "4i", 0.0064, 0, 0.3115], ["O", "4i", 0.3293, 0, 0.6319], ["O", "4i", 0.3471, 0, 0.2268]], "relaxed_in": "r²SCAN", "starting_structure": "a measured one from the Crystallography Open Database", "slab": {"atoms": 36, "thickness_A": 18.9, "surface_cell": {"a": 3.91, "b": 7.34, "gamma": 90.0}}}, "ground_state": {"method": "r²SCAN", "program": "dft", "energy_above_hull_meV_per_atom": 6, "magnetic_order": "antiferromagnetic"}, "notes_on_the_results": {"notes": ["The remaining notes are on the crystal's structure and ground state.", "At its size, the gap in r²SCAN is typically 20 to 40% too narrow, by our tests, and can be under half the real one."]}, "run_times": {"this_property": ["The learned potential PET-OMat, first guess at the structure, which DFT may not use (12 atoms): 11 s on 4 vCPUs (Intel Xeon).", "The learned potential PET-OMat, screening and relaxations of candidate slabs, 3 runs (at most 96 atoms): from 49 s (1 face) to 6.9 min (13 faces) on 16 vCPUs (AMD EPYC), summing to 8.9 min.", "r²SCAN relaxation in a fixed cell, 6 runs (spin-polarised, cell with vacuum): from 50 s (24 atoms, 10 k-points, 5 steps) to 2.9 min (36 atoms, 18 k-points, 4 steps) on 16 vCPUs (Intel Xeon), summing to 9.2 min.", "r²SCAN single point, 7 runs (spin-polarised): from 35 s (24 atoms, 18 k-points, cell with vacuum) to 2.9 min (36 atoms, 32 k-points, cell with vacuum) on 16 vCPUs (Intel Xeon), summing to 8.6 min.", "r²SCAN single point, 5 runs (spin-polarised): from 37 s (12 atoms, 72 k-points) to 78 s (24 atoms, 10 k-points, cell with vacuum) on 4 vCPUs (Intel Xeon), summing to 4.7 min.", "r²SCAN single point with band energies, 3 runs (36 atoms, spin-polarised, cell with vacuum): from 89 s (18 k-points, bands at 26 k-points) to 6.1 min (32 k-points, bands at 32 k-points) on 16 vCPUs (Intel Xeon), summing to 10 min.", "r²SCAN single point with band energies (12 atoms, 36 k-points, bands at 1 k-point, spin-polarised): 25 s on 4 vCPUs (Intel Xeon).", "HSE06 single point, 4 runs (spin-polarised): from 39 s (12 atoms, 36 k-points) to 2.5 min (24 atoms, 8 k-points, cell with vacuum) on 16 vCPUs (Intel Xeon), summing to 7.4 min.", "Together these used 12 vCPU-hours.", "These runs were for 3 cuts of its faces together."]}}